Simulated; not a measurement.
{"formula": "Ba2Mg3F10", "space_group": "C2/m", "property": "dielectric response", "method": {"name": "r²SCAN perturbation theory, at 0 K", "program": "dft", "known_error": "In our tests against measurements, in r²SCAN, electronic permittivities of main-group and closed-shell compounds were typically 4% too high (65 crystals), and static ones under 20 were 4% off (85, mostly measured at room temperature)."}, "notes": ["The indices and the reflectance, at normal incidence, hold well below the gap and above the vibrations, and the polarisability is by Clausius and Mossotti's relation. A single permittivity is a mean over directions, and the single index and the reflectance follow from the mean electronic permittivity. The principal indices are listed lowest first, and the birefringence is their spread.", "Tensors have x along a and y in the plane of a and b, and a Born tensor is that of the atom at its site's listed position, with a row for each direction of the field. An element's sites are numbered in the structure's order.", "The listed frequencies are harmonic, at Γ and transverse, with each degenerate set given once. Stability away from Γ wasn't calculated.", "The remaining notes are on the crystal's structure and ground state.", "The gap of a halide in r²SCAN is typically 25 to 35% too narrow, by our tests."], "values": {"static_permittivity": 9.72, "electronic_permittivity": 2.24, "ionic_permittivity": 7.48, "refractive_index": 1.5, "principal_refractive_indices": [1.488, 1.499, 1.5], "birefringence": 0.012, "reflectance_below_the_gap": 0.039, "electronic_polarisability_Å3_per_formula_unit": 13.8, "static_permittivity_tensor": [[8.78, 0, -0.16], [0, 11.4, 0], [-0.16, 0, 8.97]], "electronic_permittivity_tensor": [[2.24, 0, -0.01], [0, 2.25, 0], [-0.01, 0, 2.22]], "born_charges_e": [{"site": "Ba1", "mean": 2.63, "tensor": [[2.72, 0, -0.12], [0, 2.59, 0], [-0.12, 0, 2.58]]}, {"site": "Ba2", "mean": 2.62, "tensor": [[2.58, 0, -0.08], [0, 2.66, 0], [-0.08, 0, 2.62]]}, {"site": "Mg1", "mean": 2.02, "tensor": [[2.13, 0, -0.02], [0, 2.04, 0], [0, 0, 1.9]]}, {"site": "Mg2", "mean": 2.0, "tensor": [[1.88, 0, 0.01], [0, 2.1, 0], [0.02, 0, 2.02]]}, {"site": "Mg3", "mean": 2.06, "tensor": [[2.1, 0, 0.08], [0, 2.07, 0], [0.09, 0, 2.01]]}, {"site": "F1", "mean": -1.14, "tensor": [[-1.11, 0.04, 0], [0.05, -1.19, -0.04], [0, -0.04, -1.12]]}, {"site": "F2", "mean": -1.15, "tensor": [[-1.26, 0, -0.2], [0, -1.2, 0], [-0.2, 0, -0.98]]}, {"site": "F3", "mean": -1.07, "tensor": [[-1.19, 0, 0.11], [0, -1.01, 0], [0.08, 0, -1.03]]}, {"site": "F4", "mean": -1.16, "tensor": [[-1.08, 0, 0.02], [0, -1.19, 0], [0.02, 0, -1.22]]}, {"site": "F5", "mean": -1.14, "tensor": [[-0.99, 0, 0], [0, -1.21, 0], [0, 0, -1.23]]}, {"site": "F6", "mean": -1.04, "tensor": [[-0.86, 0, -0.02], [0, -1.05, 0], [-0.01, 0, -1.22]]}, {"site": "F7", "mean": -1.12, "tensor": [[-1.19, -0.01, -0.03], [0, -1.07, 0.01], [-0.04, 0.01, -1.09]]}, {"site": "F8", "mean": -1.19, "tensor": [[-1.27, 0.09, 0.14], [0.09, -1.23, -0.07], [0.14, -0.06, -1.07]]}], "infrared_active_frequencies_cm-1": [52, 77, 89, 92, 96, 98, 111, 113, 123, 148, 148, 167, 173, 179, 196, 207, 210, 218, 221, 229, 233, 249, 255, 277, 282, 284, 304, 316, 317, 331, 334, 348, 352, 389, 395, 418, 425, 428, 450, 471, 471, 485, 493, 504, 517], "permittivity_that_each_adds": [0.32, 0.31, 0.89, 0.51, 0.68, 0.56, 0.12, 0.41, 0.43, 0.21, 0.66, 0.37, 0.02, 0.1, 0.0, 0.07, 0.01, 0.0, 0.07, 0.02, 0.05, 0.03, 0.09, 0.28, 0.0, 0.25, 0.1, 0.01, 0.0, 0.01, 0.05, 0.02, 0.09, 0.0, 0.01, 0.06, 0.17, 0.06, 0.16, 0.06, 0.01, 0.08, 0.06, 0.06, 0.04], "other_optical_frequencies_cm-1": [75, 78, 83, 87, 107, 125, 127, 137, 145, 159, 169, 183, 192, 201, 208, 213, 216, 221, 234, 258, 263, 271, 272, 293, 294, 296, 300, 318, 324, 348, 374, 383, 409, 416, 429, 463, 470, 472, 473, 506, 516, 537], "highest_polar_longitudinal_frequency_cm-1": 570}, "structure": {"cell": {"a": 18.487, "b": 5.931, "c": 7.783, "beta": 112}, "sites": [["Ba", "4i", 0.1143, 0, 0.7203], ["Ba", "4i", 0.2172, 0, 0.3154], ["Mg", "4g", 0, 0.2465, 0], ["Mg", "4i", 0.3227, 0, 0.984], ["Mg", "4i", 0.4262, 0, 0.5456], ["F", "4e", 0.25, 0.25, 0], ["F", "4h", 0, 0.2805, 0.5], ["F", "4i", 0.0168, 0, 0.1801], ["F", "4i", 0.2634, 0, 0.7195], ["F", "4i", 0.3664, 0, 0.2566], ["F", "4i", 0.4781, 0, 0.8179], ["F", "8j", 0.1107, 0.2473, 0.0263], ["F", "8j", 0.148, 0.262, 0.4736]], "relaxed_in": "r²SCAN", "starting_structure": "a calculated one from the Materials Project"}, "ground_state": {"method": "r²SCAN", "program": "dft", "energy_above_hull_meV_per_atom": 0, "magnetic_order": "none"}, "notes_on_the_results": {"notes": ["Of the 7.48 that the ions add to the mean permittivity, 0.89 comes from the vibration at 89 cm⁻¹ (kinetic energy 69% F and 28% Ba), 0.68 from that at 96 cm⁻¹ (63% F, 26% Ba and 11% Mg) and 0.66 from that at 148 cm⁻¹ (82% F and 11% Mg). The lowest vibration that adds 0.1 or more is at 52 cm⁻¹ (62% F and 37% Ba), and adds 0.32. The polar vibrations' mean frequency, weighted by what each adds and taken over inverse squares, is 110 cm⁻¹.", "The lowest optical vibration's kinetic energy is 62% F and 37% Ba, and the highest one's 53% F and 47% Mg.", "The structure's symmetry forbids piezoelectricity."]}, "run_times": {"this_property": ["r²SCAN DFPT Γ-point phonons, permittivity and Born charges with their ground state (30 atoms, 24 k-points, further k-points of its own for the field's response): 5 s on one H100 GPU."]}}